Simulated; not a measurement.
{"title": "C₂H₄(g) → C₂H₄*, at two top atoms that face each other across a trough (bare Si and bare C) on otherwise H-covered 4H-SiC(11-20)", "sort": "addition to dangling bonds", "process": "epitaxy on 4H-SiC from the vapour, or its doping, pretreatment or contamination", "equation": "C₂H₄(g) → C₂H₄*", "surface": "H-covered 4H-SiC(11-20): the unreconstructed a-plane. Each dangling bond bears H, except at the reacting site. The site is two top atoms that face each other across a trough (Si and C), which are bare. What it costs to uncover a site isn't counted. In the equation, * marks a group on the surface.", "molecules": ["ethylene"], "series": [{"series": "addition to dangling bonds, as the reaction changes (crystal: 4H-SiC; face: (11-20); cover of the other sites: H; at two top atoms that face each other across a trough (bare Si and bare C))", "what_changes": "the reaction", "here": "C₂H₄(g) → C₂H₄*"}], "method": {"slab": "The slab has 5 atomic layers, and was built at the bulk's r²SCAN+rVV10 lattice constants. Its lowest layer is held, as is the underside's ending of H. The top's reconstruction and cover were chosen, and weren't tested against others. For this record DFT relaxed all but the 32 held atoms of the slab's 110 (Si₄₀C₄₀H₃₀), in a periodic cell of 10.65 by 10.07 Å at 90° (1.07 nm²) that is 22.5 Å high.", "dft": "Plane-wave PAW DFT in our DFT code, with a cutoff of 510 eV (around which the plane waves fade out), a 2×2 mesh of k-points shifted from Γ by 0.5 and 0.5 of a step, Gaussian smearing of 0.02 eV and a dipole correction. Each gas is one molecule in a box, at the same cutoff. Structures were converged on r²SCAN+rVV10's own forces, to 0.03 eV/Å unless a doubt says otherwise, by our optimiser, in which a learned potential only chooses the next point. Each energy is then a single point with a search for lower electronic states, magnetic ones included. The values in HSE06-D3(BJ), rev-vdW-DF2 and RPBE are such single points on r²SCAN+rVV10's structures, and not those methods' own minima or saddles. RPBE has no dispersion term, so can put a state that dispersion binds, as it does a large adsorbed molecule, far too high.", "search": "Paths were searched with the potential PET-MAD (PET-MAD-S 1.6, learned from r²SCAN without spin), with D3(BJ) added. From 1 choice of reacting atoms it relaxed 95 poses with the bonds half made, tried to climb from 2 of them to saddles, and drove the bonds from 10 other starts, and found 10 paths, repeats included. One of the lowest paths was then tried in DFT. A lower path, or another reaction altogether, may exist. Any barrier between the gas and the path's start wasn't searched for in DFT.", "zero_point_terms": "They are harmonic, from the vibrations of 20 atoms at and around the reacting bonds, with all the others held. Each is for r²SCAN+rVV10's own states, and needn't suit a method whose value is between others."}, "known_errors": ["This sort of step missed our check against measurements. Against the measured activation energy of acetylene's sticking on Si(001), with zero-point terms added and the lowest of our mechanisms, r²SCAN+rVV10 was 0.50 eV too low (311% of its size). On the same structures the error was 0.48 eV (302%) in HSE06-D3(BJ), 0.41 eV (255%) in rev-vdW-DF2, 0.01 eV (6%) in RPBE. An apparent activation energy of sticking is only a rough measure of the saddle's energy from the gas.", "In 94 random steps of this kind, a second search with two to four times the tries found a path more than 0.1 eV lower, or one with no barrier, in 6, where barriers averaged 1.0 eV. Six slower ones hadn't ended, and neither search can find a mechanism that wasn't among its routes.", "On our structures, mostly of non-metals, VASP's single points repeated 133 of r²SCAN+rVV10's barriers to 0.008 eV on average (1% of their mean size), and 159 reaction energies to 0.012 eV (1%). A finer k-mesh moved such values by under 0.01 eV on average (under 1%), and by 0.17 eV at most.", "Energies are electronic ones, extrapolated to no smearing, with no zero-point, thermal or entropy terms and no spin–orbit coupling. They hold for this slab and coverage, and the slab's size wasn't varied for this case."], "reacting_bonds": {"site_and_mechanism": "one C atom bonds to each site", "bonds_to_form": ["C111–Si9", "C112–C7"]}, "outcome": "No barrier was found along this path. DFT followed it downhill to the reacted state. It starts 0.15 eV below the reactants apart, with the gas's nearest atom 2.4 Å from one of the surface's.", "values": [{"quantity": "barrier from the path's start to its end", "definition": "No saddle was found, in r²SCAN+rVV10. The other methods didn't test that.", "eV": {"r²SCAN+rVV10": 0.0}}, {"quantity": "reaction energy", "definition": "The energy of the path's end less that of the reactants apart. It's negative where the step releases energy. The product is the minimum in which this path ends, and may not be the lowest.", "eV": {"r²SCAN+rVV10": -3.69, "HSE06-D3(BJ)": -3.97, "rev-vdW-DF2": -3.45, "RPBE": -2.61}, "agreement": "The slab's 3 methods with dispersion agree on the sign, and span 0.52 eV, or 14% of r²SCAN+rVV10's value. RPBE, without dispersion, has the same sign as r²SCAN+rVV10.", "zero_point_term_to_add_eV": {"r²SCAN+rVV10": 0.19}}], "states": {"about": "All of these are r²SCAN+rVV10's, unless a key names another method. An atom's number is its place in the cell, and a bonded neighbour is any atom within about 1.3 times the sum of the covalent radii, which at a saddle can be a mere contact. Energies count from the surface before the step, with any arriving gas far away. Stiff vibrations are the harmonic ones above 1300 cm⁻¹, of the atoms around the reacting bonds alone. A slab's gap and edges are those of the whole thin slab at its k-points, surface states and underside included, so they aren't the material's own. Those points omit Γ, so they can overstate even the slab's gap, and serve only to compare states. Where a molecule has no bound empty level, its LUMO is a state of its box. The dipole is the whole cell's, and is positive where its positive end is on top.", "in_order": [{"state": "the surface before the step", "is": "a minimum", "stiff_vibrations_per_cm": [2120, 2130, 3044, 3045], "bonded_neighbours_Å": {"C7": "Si25 1.80, Si5 1.80, Si10 1.81", "Si9": "C23 1.80, C8 1.81, C11 1.82"}, "bader_charges_e": {"C7": -2.75, "Si9": 2.68}, "gap_eV": {"r²SCAN+rVV10": 1.07, "HSE06-D3(BJ)": 1.57}, "band_edges_from_the_vacuum_eV": {"r²SCAN+rVV10": {"highest_filled": -4.66, "lowest_empty": -3.58}, "HSE06-D3(BJ)": {"highest_filled": -4.92, "lowest_empty": -3.34}}, "dipole_e_Å": -0.08}, {"state": "the arriving gas", "is": "a molecule of C₂H₄", "stiff_vibrations_per_cm": [1384, 1472, 1683, 3119, 3139, 3196, 3226], "bonded_neighbours_Å": {"C111": "H113 1.08, H114 1.08, C112 1.32", "C112": "H116 1.08, H115 1.08, C111 1.32"}, "bader_charges_e": {"C111": -0.03, "C112": -0.03}, "homo_lumo_gap_eV": {"r²SCAN+rVV10": 6.24, "HSE06-D3(BJ)": 7.1}}, {"state": "the path's start", "is": "no minimum, but the point from which DFT's free relaxation began, as the potential's search placed it", "energy_eV": -0.15, "lengths_Å": {"C111–Si9": 3.9, "C112–C7": 3.24}}, {"state": "the path's end", "is": "a minimum", "energy_eV": -3.69, "lengths_Å": {"C111–Si9": 1.9, "C112–C7": 1.58}, "bonded_neighbours_Å": {"C7": "C112 1.58, Si5 1.87, Si25 1.89, Si10 1.90", "Si9": "C11 1.88, C23 1.88, C8 1.89, C111 1.90", "C111": "H114 1.09, H113 1.10, C112 1.57, Si9 1.90", "C112": "H115 1.09, H116 1.10, C111 1.57, C7 1.58"}, "bader_charges_e": {"C7": -2.18, "Si9": 2.9, "C111": -0.7, "C112": 0.05, "sum over the atoms from the gas": -0.69}, "gap_eV": {"r²SCAN+rVV10": 3.93, "HSE06-D3(BJ)": 4.52}, "dipole_e_Å": 0.09}]}, "structures": {"about": "Positions in Å of the reacting groups and the atoms that hold them, with the vacuum along +z. The slab is periodic in its plane, so two bonded atoms may be printed a cell apart. The minima and saddles are r²SCAN+rVV10's.", "the path's start": "Si5 0.91 2.61 13.36; C7 0.89 4.41 13.31; C8 6.15 4.37 13.35; Si9 4.52 5.12 13.09; Si10 -0.80 5.03 13.36; C11 4.44 6.92 13.32; C23 3.53 4.39 11.79; Si25 1.73 5.04 11.86; C111 2.86 5.08 16.62; C112 1.57 4.82 16.45; H113 3.25 6.09 16.53; H114 3.56 4.29 16.85; H115 0.86 5.61 16.21; H116 1.16 3.82 16.54", "the path's end": "Si5 0.89 2.51 13.29; C7 0.96 4.37 13.39; C8 6.13 4.39 13.35; Si9 4.36 5.06 13.36; Si10 -0.82 5.03 13.37; C11 4.45 6.94 13.30; C23 3.55 4.41 11.80; Si25 1.79 5.04 11.83; C111 3.28 4.62 14.85; C112 1.71 4.62 14.76; H113 3.55 5.34 15.63; H114 3.62 3.66 15.25; H115 1.36 5.56 15.19; H116 1.35 3.85 15.46"}, "run_times": ["relaxations with the learned potential PET-MAD and D3(BJ) (110 atoms): 29 s on 8 vCPUs (AMD EPYC).", "r²SCAN+rVV10 relaxation in our DFT code, with the learned potential PET-MAD choosing the steps, 4 runs (110 to 116 atoms): 77 to 181 s each on 16 vCPUs (AMD EPYC, AMD EPYC 9755, Intel Xeon).", "r²SCAN+rVV10 single point in our DFT code, with a search for lower electronic states, 6 runs (110 to 116 atoms): 70 to 162 s each on 16 vCPUs (AMD EPYC, AMD EPYC 9755, Intel Xeon, Intel Xeon 6975P-C).", "search for the step's paths with the learned potential PET-MAD and D3(BJ) (116 atoms): 725 s on 16 vCPUs (Intel Xeon).", "r²SCAN+rVV10 relaxation of a molecule in our DFT code, with the learned potential PET-MAD choosing the steps (6 atoms): 15 s on 8 vCPUs (AMD EPYC).", "r²SCAN+rVV10 single point of a molecule in our DFT code, with a search for lower electronic states (6 atoms): 28 s on 8 vCPUs (AMD EPYC).", "r²SCAN+rVV10 search for saddles and their ends in our DFT code, with the learned potential PET-MAD choosing the steps (116 atoms): 272 s on 16 vCPUs (Intel Xeon).", "rev-vdW-DF2 single point of a molecule in our DFT code, with a search for lower electronic states (6 atoms): 9 s on 8 vCPUs (AMD EPYC).", "RPBE single point of a molecule in our DFT code, with a search for lower electronic states (6 atoms): 5 s on 8 vCPUs (AMD EPYC).", "HSE06-D3(BJ) single point of a molecule in our DFT code, with a search for lower electronic states (6 atoms): 13 s on 8 vCPUs (AMD EPYC).", "rev-vdW-DF2 single point in our DFT code, with a search for lower electronic states, 2 runs (110 to 116 atoms): 63 to 137 s each on 16 vCPUs (AMD EPYC, AMD EPYC 9755).", "RPBE single point in our DFT code, with a search for lower electronic states, 2 runs (110 to 116 atoms): 33 to 98 s each on 16 vCPUs (AMD EPYC, AMD EPYC 9755).", "HSE06-D3(BJ) single point in our DFT code, with a search for lower electronic states, 2 runs (110 to 116 atoms): 438 to 466 s each on 16 vCPUs (AMD EPYC 9755, Intel Xeon 6975P-C).", "r²SCAN+rVV10 force constants by finite differences in our DFT code, 2 runs (110 to 116 atoms): 508 to 1,742 s each on 16 vCPUs (AMD EPYC, AMD EPYC 9755).", "r²SCAN+rVV10 force constants by finite differences in our DFT code (6 atoms): 66 s on 8 vCPUs (AMD EPYC)."]}